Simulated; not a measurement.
{"formula": "Cu2SiTe3", "space_group": "Imm2", "property": "electron–phonon coupling and superconductivity", "method": {"name": "An attempt at harmonic phonons and their coupling to the electrons by linear response in PBEsol, with spin–orbit coupling, and then at the isotropic Eliashberg equations, with an assumed μ* of 0.13, the conventional value (arXiv:cond-mat/9604124), which we take at the phonons' root mean square energy", "program": "dft"}, "notes": ["The second relaxation and the linear response have no dispersion forces.", "The second relaxation has no spin–orbit coupling.", "It's in PBEsol since we don't run r²SCAN's linear response with spin–orbit coupling.", "The remaining notes are on the crystal's structure and ground state.", "r²SCAN+rVV10 puts Cu's and Ag's filled d levels too high, so such a compound's gap is typically 0.6 to 1.1 eV too narrow, and can close."], "caution": "Some of these results are doubtful; see the notes after them.", "values": {"electron_phonon_coupling_lambda": null, "superconducting_temperature_K": null}, "structure": {"cell": {"a": 4.212, "b": 12.439, "c": 5.872}, "sites": [["Cu", "4d", 0, 0.3338, 0], ["Si", "2a", 0, 0, 0.0266], ["Te", "2b", 0, 0.5, 0.2564], ["Te", "4d", 0, 0.1693, 0.2599]], "relaxed_in": "r²SCAN+rVV10", "starting_structure": "a calculated one from the Materials Project"}, "ground_state": {"method": "r²SCAN+rVV10", "program": "dft", "energy_above_hull_meV_per_atom": 24, "magnetic_order": "none"}, "notes_on_the_results": {"notes": ["No value is given. It is a semimetal or a poor metal, with a plasma energy of 1.2 eV in PBEsol, whose few carriers depend too much on the functional and the mesh.", "The run's numbers follow all the same. They may be far off.", "The DFT code relaxed the crystal again in PBEsol, where its volume is 0.9% smaller. Linear response gave its harmonic phonons and their coupling to the electrons, with spin–orbit coupling, on a mesh that stands for a supercell 12 Å wide. The electrons' smearing of 0.4 eV, with which the phonons were calculated, can hide a weak charge-density wave. For the sums over the Fermi surface, the phonons and their coupling were interpolated onto a much denser mesh.", "Coupling: λ = 0.11, with 0.12 states per eV per atom at PBEsol's Fermi level. The phonons that couple have a logarithmic mean of 11.0 meV and a root mean square of 20.6 meV, so λ⟨ω²⟩ = 48 meV². That product goes inversely as the mass of the atoms that move, so it weighs light atoms most, and compares the strength of scattering only between crystals of like masses. The highest phonon is 44.4 meV.", "Phonons under 8.1 meV give half of λ. By wavevector, the 12% of the zone that couples most strongly gives half. The three lowest of the 18 branches give 29%. By the atoms that move, Cu gives 0.03, Si gives 0.03 and Te gives 0.06.", "Transition: the isotropic Eliashberg equations give none down to 0.1 K with an assumed repulsion of μ* = 0.13, or even 0.10.", "The coupling makes the electrons 1 + λ = 1.11 times as heavy, and with that their heat capacity over the temperature is γ = 1.86 mJ/(mol K²) per formula unit. The bands alone give a plasma energy of E = 1.2 eV and a Fermi speed of v = 0.36 × 10⁶ m/s, in the mean over directions. With no isotropic transition, no gap, penetration depth or coherence length is given.", "With an eighth of the points on the mesh for the Fermi surface, λ comes out 2% higher. The full mesh's density of states is within 3% of the converged one. The phonons' own mesh wasn't refined. The phonons were calculated directly at none of the wavevectors that would double the primitive cell, so an instability there could be missed."], "on_the_method": {"known_error": "In our tests on 11 heavy superconductors it gave 0.4 to 3.4 times the measured transition temperatures, and typically 0.8 times. Those runs had passed the checks that this one failed."}}, "run_times": {"this_property": ["PBEsol single point, 2 runs (6 atoms): 6 s (64 k-points) and 16 s (576 k-points) on 4 vCPUs (Intel Xeon).", "PBEsol relaxation (6 atoms, 243 k-points, 5 steps): 15 s on 4 vCPUs (Intel Xeon).", "PBEsol+SOC DFPT electron–phonon coupling with its ground state, Boltzmann resistivity and Eliashberg equations (6 atoms, 243 k-points, 9-point q-mesh, 4,608-point fine k- and q-mesh): 5.6 h on 60 vCPUs (Intel Xeon).", "Together these used 334 vCPU-hours."]}}